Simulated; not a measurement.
{"series": "Loss of OMe from Zn(OMe)Z as a radical, in the gas", "what_changes": "the ligand Z, which stays", "about": "These values are gathered from the members' own records, and the series may have further members that aren't given here. A pair of members is compared in the methods that have both. The methods disagree on it if two put it in opposite orders, each by more than any stated margin, and it's otherwise too close to tell if one is within that margin. Signs are counted likewise. A percentage is null where the mean size is within the margin. Agreement between methods doesn't show that they're right.", "quantities": [{"quantity": "the reaction's enthalpy at 298 K, in kJ/mol", "methods_and_checks": ["Single points, in Gaussian bases, on PBE0-D3(BJ) structures, with shared vibrational and spin–orbit terms. CCSD(T) is in a triple-zeta basis, with MP2's correction to quadruple zeta. A member may never have been made. The check that follows covers only the members that are marked as within it. On 36 measured main-group bond enthalpies (nearly all to H, halogens or alkyls, and none of them to Ga or In), ωB97M-V is off by a mean of 10 kJ/mol (3.1%), and passes the marks that were set beforehand."], "members": [{"member": "ZnH(OMe) (Z = H)", "ωB97M-V": 356.6, "PBE0-D3(BJ)": 338.8, "r²SCAN-D4": 341.2, "ωB97M(2)": 367.7, "CCSD(T)": 380.2}, {"member": "ZnMe(OMe) (Z = Me)", "ωB97M-V": 355.8, "PBE0-D3(BJ)": 338.6, "r²SCAN-D4": 340.4, "ωB97M(2)": 367.3, "CCSD(T)": 378.1}, {"member": "ZnCl(OMe) (Z = Cl)", "ωB97M-V": 333.3, "PBE0-D3(BJ)": 316.1, "r²SCAN-D4": 317.7, "ωB97M(2)": 343.6, "CCSD(T)": 357.1}, {"member": "Zn(OMe)2 (Z = OMe, methoxo)", "ωB97M-V": 337.0, "PBE0-D3(BJ)": 319.2, "r²SCAN-D4": 318.6, "ωB97M(2)": 346.4, "CCSD(T)": 358.7}], "agreement": {"margin": 4.0, "all methods": {"on_each_member's_sign": {"agree": 4, "disagree": 0}, "on_each_pair's_order": {"agree": 4, "disagree": 0, "too_close_to_tell": 2}}, "PBE0-D3(BJ) against ωB97M-V": {"on_each_member's_sign": {"agree": 4, "disagree": 0}, "on_each_pair's_order": {"agree": 4, "disagree": 0, "too_close_to_tell": 2}, "mean_difference": -17.5, "mean_absolute_difference_as_percent_of_the_mean_size": 5.1, "mean_absolute_difference_in_changes_between_members_as_percent_of_their_mean_size": 2.7}, "r²SCAN-D4 against ωB97M-V": {"on_each_member's_sign": {"agree": 4, "disagree": 0}, "on_each_pair's_order": {"agree": 4, "disagree": 0, "too_close_to_tell": 2}, "mean_difference": -16.2, "mean_absolute_difference_as_percent_of_the_mean_size": 4.7, "mean_absolute_difference_in_changes_between_members_as_percent_of_their_mean_size": 10.4}, "ωB97M(2) against ωB97M-V": {"on_each_member's_sign": {"agree": 4, "disagree": 0}, "on_each_pair's_order": {"agree": 4, "disagree": 0, "too_close_to_tell": 2}, "mean_difference": 10.6, "mean_absolute_difference_as_percent_of_the_mean_size": 3.1, "mean_absolute_difference_in_changes_between_members_as_percent_of_their_mean_size": 8.0}, "CCSD(T) against ωB97M-V": {"on_each_member's_sign": {"agree": 4, "disagree": 0}, "on_each_pair's_order": {"agree": 4, "disagree": 0, "too_close_to_tell": 2}, "mean_difference": 22.8, "mean_absolute_difference_as_percent_of_the_mean_size": 6.6, "mean_absolute_difference_in_changes_between_members_as_percent_of_their_mean_size": 8.6}}}, {"quantity": "the length of the bond that breaks, in Å", "methods_and_checks": ["Relaxed in PBE0-D3(BJ), in the DFT code. On 33 measured gas-phase bond lengths, PBE0-D3(BJ) is off by a mean of 0.009 Å (0.5%), and passes the marks that were set beforehand."], "members": [{"member": "ZnH(OMe) (Z = H)", "PBE0-D3(BJ)": 1.759}, {"member": "ZnMe(OMe) (Z = Me)", "PBE0-D3(BJ)": 1.765}, {"member": "ZnCl(OMe) (Z = Cl)", "PBE0-D3(BJ)": 1.752}, {"member": "Zn(OMe)2 (Z = OMe, methoxo)", "PBE0-D3(BJ)": 1.752}]}]}